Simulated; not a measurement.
{"formula": "CsCo2PuCl8", "space_group": "R32", "property": "Bader charges", "method": {"name": "r²SCAN+U (U = 2.3 eV on Co and 1 eV on Pu), with Bader's analysis of the density", "program": "our DFT code", "known_error": "In our tests on over 100 crystals, our DFT code's and VASP's mean charges of an element differed by 0.01 e in the median, and by about 0.3 e at most, in perchlorates, where our DFT code's match a calculation with all the electrons."}, "notes": ["A Bader charge is not an oxidation state: in a salt it's usually smaller, and in an alloy it also counts how the atoms share the space.", "Our own script averages the atoms' charges, and gives any maximum of the density on a bond between two like atoms of a non-metal or metalloid to those atoms.", "The values leave out spin–orbit coupling.", "The remaining notes are on the crystal's structure and ground state.", "In our tests on five chlorides and bromides, the gap in r²SCAN with a U was up to 1.5 eV too narrow.", "With spin–orbit coupling a gap in r²SCAN+U is usually too narrow, so it needn't be nearer the real one than the gap without.", "r²SCAN+U can choose the wrong magnetic order, or give one to a crystal that really has none."], "caution": "The crystal's structure or ground state is in some doubt; see the notes after the results.", "structure": {"cell": {"a": 6.42, "c": 30}, "sites": [["Cs", "3a", 0, 0, 0], ["Co", "6c", 0, 0, 0.2523], ["Pu", "3b", 0, 0, 0.5], ["Cl", "6c", 0, 0, 0.3257], ["Cl", "18f", 0.0051, 0.3365, 0.1076]], "relaxed_in": "r²SCAN+U (U = 2.3 eV on Co and 1 eV on Pu)", "starting_structure": "a calculated one from the Alexandria database"}, "values": {"mean_charges_e": {"Cs": 0.9, "Co": 1.23, "Pu": 2.1, "Cl": -0.68}, "mean_basin_volumes_Å3": {"Cs": 39.8, "Co": 13.0, "Pu": 22.3, "Cl": 33.3}}, "ground_state": {"method": "r²SCAN+U", "program": "our DFT code", "energy_above_hull_meV_per_atom": 74, "magnetic_order": "ferrimagnetic", "kind_of_order_is_decided_in_this_method": false}, "notes_on_the_results": {"notes": ["The remaining notes are on the crystal's structure and ground state.", "The ground state's moments on plutonium are the spins alone, without the orbital moments that spin–orbit coupling brings. The real moments on plutonium, and their order, may be quite different, or they may vanish.", "The magnetic order is undecided, since the lowest states are too close to rank with confidence."]}, "run_times": {"this_property": ["Our DFT code, r²SCAN+U single point with Bader charges (12 atoms, 196 k-points, spin-polarised): 80 s on 16 vCPUs (Intel Xeon)."]}}